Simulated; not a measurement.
{"formula": "GdC2", "space_group": "I4/mmm", "property": "electric field gradients and quadrupole couplings", "method": {"name": "r²SCAN", "program": "dft", "known_error": "In our tests on 74 crystals, none a known magnet or with a U, 83 quadrupole couplings lay typically 10% from the measured ones, but small ones can be far off, and in four salts with nearly degenerate d orbitals Fe's Mössbauer splittings were mostly 1.6 to 3 times too large."}, "notes": ["The gradients are for atoms at rest. Vzz is the tensor's principal value of largest size. A coupling is the size of eQVzz/h, for the isotope's tabulated quadrupole moment Q (Stone, IAEA, INDC(NDS)-0833, 2021).", "Spin–orbit coupling is left out, which can move the gradients at and beside Gd. In our tests it moved some heavy elements' by next to nothing, and Bi's in Bi₂Se₃ by over half.", "The gradient at Gd is less sure than the known error says: in our tests on three metals, Gd's was 0.4 to 1.6 times the measured one.", "The gradients are those of the magnetic state, whose order, uneven filling of the orbitals or slight distortion can give a site a gradient or an asymmetry that the structure's symmetry forbids. Where it makes a site's atoms differ, the largest is given. An NQR line leaves out the hyperfine field of that order, which would split it.", "The remaining notes are on the crystal's structure and ground state.", "A real form can lie above another if it is made at high pressure or temperature. DFT can also misrank two forms, as r²SCAN puts rutile above anatase, and hcp Co above bcc.", "r²SCAN can choose the wrong magnetic order in a metal."], "caution": "Some of these results are doubtful; see the notes after them.", "values": {"sites": {"Gd": {"Vzz_1e21_V_per_m2": -24.0, "asymmetry": 0.0, "Vzz_axis": "along c (towards a neighbouring C)", "isotope": "155Gd", "quadrupole_coupling_size_MHz": 738, "highest_NQR_line_MHz": 369}, "C": {"Vzz_1e21_V_per_m2": -6.0, "asymmetry": 0.0}}}, "structure": {"cell": {"a": 3.723, "c": 6.266}, "sites": [["Gd", "2a", 0, 0, 0], ["C", "4e", 0, 0, 0.397]], "relaxed_in": "r²SCAN", "starting_structure": "a calculated one from the Materials Project"}, "ground_state": {"method": "r²SCAN", "program": "dft", "energy_above_hull_meV_per_atom": 31, "magnetic_order": "antiferromagnetic"}, "notes_on_the_results": {"notes": ["At C, a coarser mesh of k-points may change the gradient by up to a quarter, or by 0.04 × 10²¹ V/m² where it is small.", "The remaining notes are on the crystal's structure and ground state.", "The crystal lies 31 meV per atom above another structure of this formula, one from our own calculations in space group Immm."]}, "run_times": {"this_property": ["r²SCAN single point with electric field gradients, 2 runs (6 atoms, spin-polarised): 10 s (2,016 k-points) and 18 s (4,356 k-points) on 16 vCPUs (AMD EPYC)."]}}